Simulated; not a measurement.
{"formula": "Cs2LiFeBr6", "space_group": "Fm-3m", "property": "relaxed structure and formation energy", "method": {"name": "r²SCAN+U+rVV10 (U = 2.5 eV on Fe)", "program": "dft", "known_error": "On oxides and halides with a U in our tests, it missed measured formation enthalpies by 0.03 eV per atom and volumes by 2% on average. Its competing phases and elements may have used any of our builds. Put on one zero, their energies agreed within 0.13 meV per atom in nine of ten, but about one magnetic run in fifty ended in another state."}, "notes": ["A learned potential took the relaxation's first steps, and DFT finished it. No distortion of lower symmetry was looked for, except any that an order of spins or orbitals brings, so the crystal may be unstable against one.", "The hull is built from a list of measured and predicted phases of these elements, in the same method. Most of those were relaxed by a learned potential and then loosely by DFT, which in a few left the potential's cell as it was.", "The energies of the metals with a U, and of O₂, F₂ and Cl₂, each have a shift that is fitted to measured formation enthalpies.", "The formation energy is relative to bcc Cs, bcc Li, Fe's fitted energy and solid Br₂.", "Our list of phases has no other structure of this formula, so none was compared.", "Its gap is called direct or indirect in the zone of the magnetic cell, which is twice as large as the crystal's primitive cell and folds its bands.", "In our tests on five chlorides and bromides, the gap in r²SCAN with a U was up to 1.5 eV too narrow.", "r²SCAN+U+rVV10 can choose the wrong magnetic order, or give one to a crystal that really has none."], "values": {"formation_energy_eV_per_atom": -1.481, "energy_above_hull_meV_per_atom": 12, "band_gap_eV": 1.44, "gap_is_direct": false, "least_direct_gap_eV": 1.53, "density_g_per_cm3": 4.48, "volume_Å3_per_atom": 29.95, "magnetic_order": "antiferromagnetic", "kind_of_order_is_decided_in_this_method": true, "net_moment_μB_per_formula_unit": 0.0, "dimensions_of_bonding": 3, "is_polar": false, "nearest_neighbours_Å": {"Fe–Br": 2.56, "Li–Br": 2.75, "Cs–Br": 3.76}, "neighbours": {"Cs": "12 Br at 3.76 Å [CsBr₁₂ cuboctahedron]", "Li": "6 Br at 2.75 Å [LiBr₆ octahedron]", "Fe": "6 Br at 2.56 Å [FeBr₆ octahedron]", "Br": "1 Fe at 2.56 Å, 1 Li at 2.75 Å and 4 Cs at 3.76 Å"}, "lowest_mixture_of_other_formulas": [{"formula": "Cs3Fe2Br9", "space_group": "P6_3/mmc", "share_of_atoms": 0.7, "formation_energy_eV_per_atom": -1.343}, {"formula": "Cs3Li2Br5", "space_group": "Imm2", "share_of_atoms": 0.167, "formation_energy_eV_per_atom": -1.931, "structure_is_from": "the Materials Project"}, {"formula": "LiBr", "space_group": "Fm-3m", "share_of_atoms": 0.133, "formation_energy_eV_per_atom": -1.736, "structure_is_from": "the Materials Project"}], "energy_above_that_mixture_meV_per_atom": 12}, "structure": {"cell": {"a": 10.62}, "sites": [["Cs", "8c", 0.25, 0.25, 0.25], ["Li", "4a", 0, 0, 0], ["Fe", "4b", 0.5, 0.5, 0.5], ["Br", "24e", 0.2587, 0, 0]], "relaxed_in": "r²SCAN+U+rVV10 (U = 2.5 eV on Fe)", "before_relaxation": {"source": "a calculated one from the Alexandria database", "space_group": "Fm-3m", "cell": {"a": 10.845}, "sites": [["Cs", "8c", 0.25, 0.25, 0.25], ["Li", "4a", 0, 0, 0], ["Fe", "4b", 0.5, 0.5, 0.5], ["Br", "24e", 0.261, 0, 0]]}}, "notes_on_the_results": {"notes": ["Through its 6 Br, Li shares corners with 6 Fe. Through its 6 Br, Fe shares corners with 6 Li. That count leaves out Cs.", "Occupations of the d shells' natural orbitals, out of 1 for each spin, with U = 2.5 eV on Fe: Fe, majority 1.00 × 5 and minority 0.38, 0.37, 0.08 × 3."]}, "run_times": {"relaxation_and_ground_state": ["The learned potential PET-OMat, first guess at the structure, which DFT may not use (10 atoms): 7 s on 4 vCPUs (Intel Xeon).", "r²SCAN+U+rVV10 single point, 9 runs (spin-polarised): from 9 s (10 atoms, 3×3×3 k-mesh, light settings) to 29 s (20 atoms, 16 k-points, light settings) on 4 vCPUs (Intel Xeon), summing to 2.5 min.", "r²SCAN+U+rVV10 single point (20 atoms, 64 k-points, spin-polarised): 8 s on 16 vCPUs (AMD EPYC).", "r²SCAN+U+rVV10 relaxation (10 atoms, 3×3×3 k-mesh, spin-polarised, 5 steps): 18 s on 4 vCPUs (Intel Xeon).", "r²SCAN+U+rVV10 single point (10 atoms, 3×3×3 k-mesh, light settings): 17 s on 4 vCPUs (Intel Xeon).", "r²SCAN+U+rVV10 single point with band energies, 3 runs (20 atoms, 64 k-points, spin-polarised): from 20 s (bands at 6 k-points) to 24 s (bands at 31 k-points) on 16 vCPUs (Intel Xeon), summing to 65 s.", "Together these used 32 vCPU-minutes."]}}